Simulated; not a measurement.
{"formula": "Ca2Ge", "space_group": "Pnma", "property": "relaxed structure and ground state", "method": {"name": "AM05", "program": "VASP 6.6.1", "in_general": "The crystal is relaxed with density functional theory in VASP, a plane-wave PAW code, using AM05, a GGA functional, with spin. DFT starts from a learned potential's guess (PET-MAD or PET-OMat) where that lies near the starting structure, and from the starting structure too where the guess goes far. A few collinear magnetic orders are tried wherever a moment survives, and the relaxation keeps the starting symmetry unless such an order lowers it. All this is at 0 K, for perfectly ordered crystals, without zero-point energy, spin–orbit coupling, a Hubbard U or long-range dispersion forces. VASP gives the energies, forces and stresses, and our own optimiser moves the atoms and the cell, with the stress corrected for the finite cutoff.", "caveats": ["This is the usual orthorhombic Ca₂Ge. A hexagonal structure has also been reported, whose bonds are implausible."]}, "values": {"volume_Å3_per_atom": 27.11, "density_g_per_cm3": 3.12, "formation_energy_eV_per_atom": -0.603, "band_gap_eV": 0.18, "least_direct_gap_eV": 0.18, "magnetic_order": "none"}, "structure": {"cell": {"a": 7.518, "b": 4.824, "c": 8.97}, "sites": [["Ca", "4c", 0.0188, 0.25, 0.1806], ["Ca", "4c", 0.1568, 0.25, 0.575], ["Ge", "4c", 0.2521, 0.25, 0.8965]], "relaxed_in": "AM05", "starting_structure": "a calculated one from the Materials Project", "before_relaxation": {"space_group": "Pnma", "cell": {"a": 7.649, "b": 4.851, "c": 9.014}, "sites": [["Ca", "4c", 0.0182, 0.25, 0.1783], ["Ca", "4c", 0.1544, 0.25, 0.5762], ["Ge", "4c", 0.2535, 0.25, 0.8978]]}}, "notes_on_the_results": {"notes": ["Relaxed Ca₂Ge: space group Pnma, 12 atoms in the primitive cell, 27.11 Å³ per atom, 3.12 g/cm³", "Neighbours: Ca1 has 5 Ge (1 at 3.09, 2 at 3.23 and 2 at 3.54 Å) and 10 Ca at 3.52 to 4.05 Å. Ca2 has 4 Ge (3 at 2.97 and 1 at 3.05 Å) and 8 Ca at 3.52 to 3.69 Å. Ge has 9 Ca at 2.97 to 3.54 Å.", "Formation energy: −0.603 eV per atom, from fcc Ca (space group Fm-3m) and Ge (space group Fd-3m).", "Magnetism: no moments survive from a start with parallel spins.", "Band gap (AM05): 0.18 eV, direct, at Γ."]}, "run_times": {"this_calculation": ["VASP, AM05 single point, 2 runs (12 atoms): 33 s (16 k-points, spin-polarised, light settings) and 69 s (60 k-points) on 16 vCPUs (AMD EPYC).", "The learned potential PET-OMat, finite-difference Hessian to precondition DFT's relaxation (12 atoms): 8 s on 4 vCPUs (Intel Xeon).", "VASP, AM05 relaxation (12 atoms, 45 k-points, 3 steps): 94 s on 16 vCPUs (AMD EPYC).", "VASP, AM05 single point with band energies (12 atoms, 60 k-points, bands at 109 k-points): 4.8 min on 16 vCPUs (AMD EPYC).", "Together these used 2.2 vCPU-hours."]}}